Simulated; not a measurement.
{"material": "amorphous CaO on InAlAs₂", "family": "amorphous insulators on silicon, germanium and other cubic channels", "design": {"channel": "InAlAs2", "host": "Ca", "guest": null, "share": 0.3, "nitrogen": 0}, "what": "one periodic stack of amorphous CaO and InAlAs₂(001), with two interfaces", "formula": "Al24Ca77In24As40O89", "method": "A stack is periodic, with two abrupt interfaces on InAlAs₂(001), and has no native oxide, interlayer, hydrogen or fixed charge. Both of the channel's faces end in Al and In. The insulator has just enough extra anions to take the electrons of the faces' cut bonds. The channel is an unstrained, ordered cell of eight atoms, and not a random alloy. The insulator was melted and quenched between the faces by the learned potential PET-MAD, with every mass set to 25 u, under restraints that keep the channel whole, its back bonds free of anions, the anions apart and the film unpolarised. Then r²SCAN relaxed it for up to about eight steps at one k-point, with the channel's inner planes held, and lined up the two sides by the potentials at their atoms. The insulator's edges are medians over 6 cells of the glass alone, which PET-MAD quenched and r²SCAN relaxed. They are from PBE0 with 1/ε∞ of exact exchange, in one snapshot of PET-MAD's zero-point and 300 K vibrations. The channel's edges are HSE06's at r²SCAN's lattice, with the valence edge raised as spin–orbit coupling raises r²SCAN's. The code is our DFT code, but for the channel's lattice and spin–orbit shift and the glass's ε∞, which are VASP's.", "check_against_measurements": {"summary": "This method failed its check, against internal photoemission from one group on 12 channels and photoemission from seven groups on silicon. Between channels, a change in the insulator's conduction edge over the channel's valence edge was 0.68 eV off (root mean square), where 0.5 was allowed and predicting no change gives 0.70. A change of insulator was 0.69 eV off for electrons, against 0.64, and 0.87 for holes, against 0.92. Without silica, both were about twice as far off as predicting no change. Against internal photoemission, the conduction edges of insulators other than silica lay 0.5 eV too low on silicon, on average, and 0.5 eV too high on germanium. Barriers for holes were 0.7 eV too high on average, and Al₂O₃'s and HfO₂'s on silicon 0.9 to 2.3 eV too high. Nine of the alloy channels weren't compared, SiGe among them. The channel's gap, which the barrier for electrons subtracts, is unchecked, as are the density, the permittivity and the bonds.", "properties": {}}, "caveats": ["The potential feels no long-range field, and it sets where the ions near the interface end up, and so the interface's dipole. Melting eight pairs again in r²SCAN moved their mean barriers by up to 0.7 eV, and the standard errors leave that out.", "A stack has a gap if r²SCAN gives it over 0.3 eV at its one k-point. The others are averaged in, and the mean is unsound if they are the majority.", "By our own rule, a cell is partly crystallised if its cations' strongest Bragg peak is over half a perfect crystal's. Glassy ones have 0.15 to 0.4 of it, and some lie between.", "The hybrid's gaps of these glasses can miss those of real films by about 2 eV either way. Silica's is 9.9 eV against a measured 8.9 (Afanas'ev and Stesmans, 2000)."], "this_stack": {"electron_barrier_ev": 1.608, "hole_barrier_ev": 1.798, "r2scan_gap_at_one_k_point_ev": 1.957}, "mean_of_all_stacks": {"electron_barrier_ev": 1.301, "hole_barrier_ev": 2.106, "percent_with_a_gap": 100.0}, "partly_crystallised": false, "strongest_bragg_peak_of_the_cations": 0.227, "mean_atom_of_the_channel_faces": {"bonds_to_insulator_anions": 2.062, "bonds_to_insulator_cations": 0.062, "bonds_along_the_face": 0.0, "share_with_under_four_bonds": 0.0}, "largest_force_left_ev_angstrom": 0.098, "quench_ps": 14.1, "structure_from_learned_potential": {"lattice_angstrom": [[11.771, 0.0, 0.0], [0.0, 11.771, 0.0], [0.0, 0.0, 37.502]], "sites_fractional": [["Al", 0.0083, 0.0167, 0.3943], ["In", 0.2415, 0.207, 0.3941], ["Al", 0.0003, 0.5008, 0.3969], ["In", 0.2769, 0.7767, 0.3892], ["Al", 0.4859, 0.9922, 0.3928], ["In", 0.7821, 0.2961, 0.3932], ["Al", 0.5137, 0.5034, 0.3978], ["In", 0.7102, 0.723, 0.4029], ["As", 0.1212, 0.3696, 0.3581], ["As", 0.3917, 0.1246, 0.3508], ["As", 0.1119, 0.878, 0.3546], ["As", 0.3966, 0.6269, 0.3552], ["As", 0.6154, 0.3783, 0.3536], ["As", 0.8842, 0.1343, 0.3556], ["As", 0.6166, 0.8708, 0.3555], ["As", 0.8816, 0.6331, 0.3594], ["Al", 0.0039, 0.2539, 0.315], ["In", 0.2498, 0.0, 0.3133], ["Al", 0.9969, 0.7493, 0.3156], ["In", 0.2531, 0.5003, 0.3166], ["Al", 0.5042, 0.2544, 0.3133], ["In", 0.7497, 0.0006, 0.3153], ["Al", 0.5035, 0.7517, 0.3139], ["In", 0.7537, 0.5064, 0.3153], ["As", 0.1142, 0.125, 0.2746], ["As", 0.3858, 0.375, 0.2746], ["As", 0.1142, 0.625, 0.2746], ["As", 0.3858, 0.875, 0.2746], ["As", 0.6142, 0.125, 0.2746], ["As", 0.8858, 0.375, 0.2746], ["As", 0.6142, 0.625, 0.2746], ["As", 0.8858, 0.875, 0.2746], ["Al", 0.0, 0.0, 0.2354], ["In", 0.25, 0.25, 0.2354], ["Al", 0.0, 0.5, 0.2354], ["In", 0.25, 0.75, 0.2354], ["Al", 0.5, 0.0, 0.2354], ["In", 0.75, 0.25, 0.2354], ["Al", 0.5, 0.5, 0.2354], ["In", 0.75, 0.75, 0.2354], ["As", 0.1142, 0.375, 0.1962], ["As", 0.3858, 0.125, 0.1962], ["As", 0.1142, 0.875, 0.1962], ["As", 0.3858, 0.625, 0.1962], ["As", 0.6142, 0.375, 0.1962], ["As", 0.8858, 0.125, 0.1962], ["As", 0.6142, 0.875, 0.1962], ["As", 0.8858, 0.625, 0.1962], ["Al", 0.0, 0.25, 0.1569], ["In", 0.25, 0.0, 0.1569], ["Al", 0.0, 0.75, 0.1569], ["In", 0.25, 0.5, 0.1569], ["Al", 0.5, 0.25, 0.1569], ["In", 0.75, 0.0, 0.1569], ["Al", 0.5, 0.75, 0.1569], ["In", 0.75, 0.5, 0.1569], ["As", 0.1142, 0.125, 0.1177], ["As", 0.3858, 0.375, 0.1177], ["As", 0.1142, 0.625, 0.1177], ["As", 0.3858, 0.875, 0.1177], ["As", 0.6142, 0.125, 0.1177], ["As", 0.8858, 0.375, 0.1177], ["As", 0.6142, 0.625, 0.1177], ["As", 0.8858, 0.875, 0.1177], ["Al", 0.0101, 0.993, 0.0775], ["In", 0.2478, 0.2521, 0.0777], ["Al", 0.002, 0.4961, 0.0776], ["In", 0.2513, 0.7486, 0.0766], ["Al", 0.5014, 0.9975, 0.0782], ["In", 0.7554, 0.2462, 0.0783], ["Al", 0.4977, 0.5017, 0.0797], ["In", 0.7446, 0.7551, 0.0781], ["As", 0.1157, 0.3738, 0.0338], ["As", 0.3904, 0.1256, 0.0409], ["As", 0.1235, 0.8718, 0.0335], ["As", 0.3885, 0.6192, 0.0379], ["As", 0.6145, 0.3778, 0.0417], ["As", 0.9017, 0.1253, 0.0396], ["As", 0.6115, 0.8803, 0.0339], ["As", 0.8792, 0.6214, 0.0413], ["Al", 0.0303, 0.2152, 0.9937], ["In", 0.2548, 0.0228, 0.9966], ["Al", 0.9772, 0.7491, 0.9994], ["In", 0.2804, 0.4718, 0.9958], ["Al", 0.4931, 0.2651, 0.0029], ["In", 0.7911, 0.9802, 0.0022], ["Al", 0.5031, 0.7364, 0.9956], ["In", 0.7118, 0.5325, 0.0036], ["O", 0.8187, 0.8299, 0.6741], ["O", 0.9534, 0.2837, 0.9616], ["Ca", 0.2451, 0.2623, 0.5848], ["O", 0.8209, 0.7609, 0.8944], ["Ca", 0.4534, 0.7595, 0.4596], ["O", 0.1, 0.8531, 0.9219], ["O", 0.5066, 0.5442, 0.6578], ["O", 0.7866, 0.6147, 0.6048], ["O", 0.3803, 0.1286, 0.8074], ["Ca", 0.4995, 0.2142, 0.5522], ["O", 0.0533, 0.5514, 0.6586], ["Ca", 0.7784, 0.0941, 0.7935], ["Ca", 0.1566, 0.0542, 0.9142], ["O", 0.9533, 0.0117, 0.8759], ["O", 0.3797, 0.9081, 0.4109], ["Ca", 0.0844, 0.0753, 0.8357], ["Ca", 0.9015, 0.4317, 0.6808], ["Ca", 0.8936, 0.8687, 0.8338], ["Ca", 0.0184, 0.9247, 0.7576], ["Ca", 0.0275, 0.7651, 0.4398], ["Ca", 0.9102, 0.6771, 0.6458], ["O", 0.3199, 0.6581, 0.7834], ["Ca", 0.325, 0.2684, 0.4976], ["O", 0.7266, 0.9474, 0.8365], ["O", 0.0793, 0.5697, 0.4287], ["Ca", 0.7127, 0.9658, 0.7098], ["O", 0.3768, 0.9312, 0.7497], ["Ca", 0.8424, 0.7265, 0.7302], ["O", 0.0863, 0.8794, 0.4868], ["Ca", 0.1658, 0.8221, 0.8671], ["Ca", 0.37, 0.9705, 0.5488], ["O", 0.3056, 0.3165, 0.6455], ["O", 0.4696, 0.2453, 0.8803], ["Ca", 0.7143, 0.6255, 0.9229], ["Ca", 0.9569, 0.0169, 0.48], ["O", 0.7886, 0.2381, 0.5526], ["Ca", 0.162, 0.6437, 0.7032], ["O", 0.8397, 0.8595, 0.7739], ["Ca", 0.9948, 0.1726, 0.7351], ["O", 0.7825, 0.4778, 0.9565], ["Ca", 0.7575, 0.0408, 0.5522], ["Ca", 0.8904, 0.9196, 0.6217], ["O", 0.1172, 0.8861, 0.8098], ["O", 0.8281, 0.1272, 0.7114], ["O", 0.1445, 0.2141, 0.8779], ["O", 0.8359, 0.8631, 0.5544], ["O", 0.6511, 0.6512, 0.5305], ["O", 0.7638, 0.0633, 0.6143], ["O", 0.5642, 0.0659, 0.4241], ["O", 0.8597, 0.438, 0.5064], ["Ca", 0.4333, 0.4215, 0.6085], ["O", 0.0975, 0.6387, 0.534], ["O", 0.5662, 0.802, 0.6244], ["Ca", 0.6382, 0.3265, 0.868], ["O", 0.0408, 0.7253, 0.741], ["Ca", 0.1287, 0.7023, 0.7937], ["O", 0.3133, 0.7471, 0.6881], ["Ca", 0.7687, 0.4965, 0.4553], ["Ca", 0.9778, 0.4762, 0.9652], ["O", 0.0798, 0.6601, 0.8509], ["O", 0.1241, 0.1209, 0.9748], ["Ca", 0.5263, 0.0818, 0.8458], ["O", 0.4781, 0.2663, 0.7145], ["O", 0.2677, 0.5458, 0.9462], ["Ca", 0.4839, 0.5528, 0.5402], ["Ca", 0.4597, 0.1079, 0.7524], ["O", 0.114, 0.0361, 0.7165], ["O", 0.7639, 0.0412, 0.9502], ["Ca", 0.7597, 0.2604, 0.9562], ["O", 0.0248, 0.2792, 0.6834], ["O", 0.0336, 0.6622, 0.967], ["Ca", 0.2384, 0.7654, 0.5086], ["O", 0.4153, 0.7852, 0.9615], ["Ca", 0.1434, 0.1303, 0.666], ["Ca", 0.4239, 0.1625, 0.661], ["O", 0.1103, 0.392, 0.5746], ["Ca", 0.0558, 0.2876, 0.4509], ["Ca", 0.1677, 0.9176, 0.6148], ["O", 0.8798, 0.8434, 0.983], ["O", 0.6105, 0.4335, 0.5841], ["O", 0.5652, 0.0178, 0.553], ["O", 0.3116, 0.7087, 0.8894], ["O", 0.3866, 0.3397, 0.9812], ["O", 0.421, 0.4316, 0.4249], ["Ca", 0.8828, 0.1604, 0.6544], ["Ca", 0.9665, 0.3082, 0.5399], ["O", 0.2185, 0.866, 0.5615], ["Ca", 0.3115, 0.258, 0.847], ["O", 0.0281, 0.0495, 0.6282], ["Ca", 0.1592, 0.4012, 0.6694], ["Ca", 0.5534, 0.0255, 0.4886], ["O", 0.5651, 0.1994, 0.9681], ["O", 0.247, 0.4747, 0.7192], ["Ca", 0.4066, 0.6955, 0.6355], ["Ca", 0.6883, 0.7568, 0.5799], ["O", 0.9715, 0.0988, 0.789], ["Ca", 0.6811, 0.4974, 0.639], ["Ca", 0.0069, 0.5476, 0.4891], ["Ca", 0.761, 0.2362, 0.4927], ["O", 0.2911, 0.0236, 0.6504], ["O", 0.5125, 0.2054, 0.6117], ["O", 0.6199, 0.5808, 0.4196], ["Ca", 0.4275, 0.7541, 0.7396], ["O", 0.5596, 0.9729, 0.899], ["Ca", 0.4104, 0.4228, 0.6929], ["Ca", 0.9115, 0.9068, 0.9261], ["Ca", 0.2688, 0.929, 0.7022], ["O", 0.3397, 0.0374, 0.9472], ["O", 0.9257, 0.9388, 0.4237], ["O", 0.7645, 0.3239, 0.6559], ["O", 0.3084, 0.1814, 0.4442], ["Ca", 0.651, 0.7238, 0.6743], ["O", 0.6224, 0.7777, 0.7305], ["O", 0.6328, 0.0465, 0.7603], ["O", 0.8718, 0.6705, 0.4641], ["Ca", 0.757, 0.7782, 0.4972], ["Ca", 0.4166, 0.6603, 0.8395], ["Ca", 0.2577, 0.9852, 0.455], ["Ca", 0.4358, 0.6178, 0.9268], ["O", 0.2645, 0.9842, 0.8681], ["Ca", 0.5828, 0.0025, 0.621], ["Ca", 0.0274, 0.8111, 0.5487], ["O", 0.1674, 0.4041, 0.4848], ["Ca", 0.299, 0.4763, 0.7778], ["Ca", 0.6602, 0.2171, 0.7012], ["O", 0.3046, 0.4524, 0.8361], ["O", 0.6002, 0.6438, 0.9746], ["O", 0.7003, 0.314, 0.441], ["Ca", 0.2314, 0.4935, 0.5364], ["O", 0.7857, 0.2678, 0.8999], ["O", 0.0225, 0.4782, 0.9079], ["O", 0.3115, 0.1458, 0.5432], ["Ca", 0.5127, 0.2538, 0.4356], ["Ca", 0.5701, 0.013, 0.9552], ["O", 0.3237, 0.5833, 0.5928], ["Ca", 0.3988, 0.2195, 0.9327], ["O", 0.1034, 0.1037, 0.4174], ["Ca", 0.9802, 0.2975, 0.8991], ["Ca", 0.6932, 0.2556, 0.6036], ["Ca", 0.7669, 0.0836, 0.8818], ["O", 0.3619, 0.613, 0.4985], ["Ca", 0.7353, 0.9822, 0.4281], ["Ca", 0.2098, 0.7331, 0.9535], ["O", 0.5267, 0.2146, 0.493], ["Ca", 0.3856, 0.8978, 0.9053], ["O", 0.5693, 0.6309, 0.8847], ["O", 0.2502, 0.7386, 0.4424], ["O", 0.6492, 0.8187, 0.4474], ["O", 0.7912, 0.5825, 0.687], ["Ca", 0.1932, 0.5255, 0.8805], ["Ca", 0.2677, 0.5343, 0.4483], ["Ca", 0.758, 0.5076, 0.5542], ["O", 0.9631, 0.1987, 0.4908], ["O", 0.3765, 0.3749, 0.5508], ["O", 0.6811, 0.1859, 0.8361], ["O", 0.7577, 0.0279, 0.4866], ["Ca", 0.1245, 0.5968, 0.5976], ["O", 0.9105, 0.4022, 0.418], ["O", 0.3899, 0.9057, 0.4921], ["Ca", 0.6334, 0.8223, 0.8696], ["O", 0.5814, 0.0618, 0.6783], ["Ca", 0.9833, 0.6608, 0.9018], ["Ca", 0.3248, 0.9414, 0.8077], ["O", 0.0333, 0.778, 0.6108], ["O", 0.4888, 0.8348, 0.827], ["Ca", 0.6381, 0.8735, 0.7844]]}, "structure_after_r2scan": {"lattice_angstrom": [[11.771, 0.0, 0.0], [0.0, 11.771, 0.0], [0.0, 0.0, 37.502]], "sites_fractional": [["Al", 0.0038, 0.0193, 0.3936], ["In", 0.239, 0.2141, 0.3923], ["Al", 0.9913, 0.5006, 0.3949], ["In", 0.2676, 0.7753, 0.3885], ["Al", 0.4852, 0.9872, 0.3912], ["In", 0.7751, 0.2924, 0.3909], ["Al", 0.5045, 0.5027, 0.3972], ["In", 0.7128, 0.7171, 0.4097], ["As", 0.118, 0.3708, 0.3572], ["As", 0.3893, 0.1238, 0.3503], ["As", 0.1054, 0.8776, 0.3538], ["As", 0.3912, 0.6277, 0.3548], ["As", 0.61, 0.3789, 0.3527], ["As", 0.8817, 0.1345, 0.3542], ["As", 0.6213, 0.8626, 0.3573], ["As", 0.8768, 0.6355, 0.3581], ["Al", 0.0026, 0.2532, 0.3145], ["In", 0.2476, 0.998, 0.3136], ["Al", 0.9939, 0.7461, 0.3152], ["In", 0.2515, 0.4996, 0.3161], ["Al", 0.5024, 0.2526, 0.3131], ["In", 0.747, 0.9964, 0.3158], ["Al", 0.5037, 0.7512, 0.3146], ["In", 0.7528, 0.5062, 0.3154], ["As", 0.1142, 0.125, 0.2746], ["As", 0.3858, 0.375, 0.2746], ["As", 0.1142, 0.625, 0.2746], ["As", 0.3858, 0.875, 0.2746], ["As", 0.6142, 0.125, 0.2746], ["As", 0.8858, 0.375, 0.2746], ["As", 0.6142, 0.625, 0.2746], ["As", 0.8858, 0.875, 0.2746], ["Al", 0.0, 0.0, 0.2354], ["In", 0.25, 0.25, 0.2354], ["Al", 0.0, 0.5, 0.2354], ["In", 0.25, 0.75, 0.2354], ["Al", 0.5, 0.0, 0.2354], ["In", 0.75, 0.25, 0.2354], ["Al", 0.5, 0.5, 0.2354], ["In", 0.75, 0.75, 0.2354], ["As", 0.1142, 0.375, 0.1962], ["As", 0.3858, 0.125, 0.1962], ["As", 0.1142, 0.875, 0.1962], ["As", 0.3858, 0.625, 0.1962], ["As", 0.6142, 0.375, 0.1962], ["As", 0.8858, 0.125, 0.1962], ["As", 0.6142, 0.875, 0.1962], ["As", 0.8858, 0.625, 0.1962], ["Al", 0.0, 0.25, 0.1569], ["In", 0.25, 0.0, 0.1569], ["Al", 0.0, 0.75, 0.1569], ["In", 0.25, 0.5, 0.1569], ["Al", 0.5, 0.25, 0.1569], ["In", 0.75, 0.0, 0.1569], ["Al", 0.5, 0.75, 0.1569], ["In", 0.75, 0.5, 0.1569], ["As", 0.1142, 0.125, 0.1177], ["As", 0.3858, 0.375, 0.1177], ["As", 0.1142, 0.625, 0.1177], ["As", 0.3858, 0.875, 0.1177], ["As", 0.6142, 0.125, 0.1177], ["As", 0.8858, 0.375, 0.1177], ["As", 0.6142, 0.625, 0.1177], ["As", 0.8858, 0.875, 0.1177], ["Al", 0.008, 0.9937, 0.077], ["In", 0.2471, 0.2527, 0.0776], ["Al", 0.0004, 0.4968, 0.0773], ["In", 0.25, 0.7495, 0.0764], ["Al", 0.5, 0.9985, 0.0778], ["In", 0.7538, 0.2477, 0.0783], ["Al", 0.4971, 0.5019, 0.079], ["In", 0.7437, 0.7555, 0.078], ["As", 0.1119, 0.3726, 0.034], ["As", 0.388, 0.1262, 0.0404], ["As", 0.1203, 0.8713, 0.033], ["As", 0.3855, 0.6193, 0.0376], ["As", 0.6128, 0.3772, 0.0409], ["As", 0.8974, 0.1252, 0.0394], ["As", 0.6081, 0.8785, 0.0342], ["As", 0.8764, 0.621, 0.0411], ["Al", 0.0243, 0.2155, 0.9936], ["In", 0.2502, 0.0244, 0.996], ["Al", 0.9719, 0.7488, 0.9988], ["In", 0.2749, 0.4725, 0.9954], ["Al", 0.4882, 0.2668, 0.0021], ["In", 0.7844, 0.9806, 0.0019], ["Al", 0.4985, 0.7372, 0.995], ["In", 0.7083, 0.5338, 0.0025], ["O", 0.7938, 0.8243, 0.6737], ["O", 0.9459, 0.2829, 0.9615], ["Ca", 0.2291, 0.2595, 0.5841], ["O", 0.8097, 0.7596, 0.8938], ["Ca", 0.438, 0.7621, 0.4598], ["O", 0.092, 0.8578, 0.9224], ["O", 0.4876, 0.5382, 0.6555], ["O", 0.7744, 0.6037, 0.603], ["O", 0.3655, 0.1257, 0.8063], ["Ca", 0.4801, 0.2101, 0.5508], ["O", 0.0282, 0.5423, 0.6595], ["Ca", 0.7621, 0.0867, 0.7919], ["Ca", 0.1478, 0.0555, 0.914], ["O", 0.9389, 0.0068, 0.8748], ["O", 0.3775, 0.9032, 0.4088], ["Ca", 0.0675, 0.0736, 0.835], ["Ca", 0.8787, 0.4248, 0.6806], ["Ca", 0.8807, 0.8663, 0.8335], ["Ca", 0.0024, 0.921, 0.757], ["Ca", 0.0082, 0.762, 0.4355], ["Ca", 0.8876, 0.671, 0.6462], ["O", 0.304, 0.6607, 0.7844], ["Ca", 0.3074, 0.272, 0.4962], ["O", 0.7128, 0.9447, 0.8356], ["O", 0.0671, 0.5692, 0.4278], ["Ca", 0.6885, 0.9615, 0.7099], ["O", 0.3509, 0.9313, 0.7483], ["Ca", 0.8234, 0.7256, 0.7292], ["O", 0.0293, 0.8378, 0.4894], ["Ca", 0.1507, 0.8232, 0.8674], ["Ca", 0.3448, 0.9705, 0.5469], ["O", 0.284, 0.3123, 0.6448], ["O", 0.4587, 0.2417, 0.8789], ["Ca", 0.7031, 0.6233, 0.9217], ["Ca", 0.9418, 0.0053, 0.482], ["O", 0.7774, 0.2343, 0.5515], ["Ca", 0.1406, 0.6404, 0.7023], ["O", 0.8211, 0.8603, 0.7721], ["Ca", 0.9735, 0.1667, 0.7334], ["O", 0.7771, 0.4786, 0.9553], ["Ca", 0.7381, 0.0336, 0.5522], ["Ca", 0.8651, 0.9125, 0.6215], ["O", 0.0981, 0.8838, 0.8097], ["O", 0.804, 0.1244, 0.7107], ["O", 0.1295, 0.212, 0.8766], ["O", 0.8083, 0.8529, 0.5552], ["O", 0.6472, 0.6349, 0.5261], ["O", 0.7399, 0.0588, 0.6134], ["O", 0.5555, 0.0638, 0.4236], ["O", 0.8525, 0.4338, 0.5036], ["Ca", 0.4152, 0.4206, 0.6068], ["O", 0.0784, 0.6273, 0.5346], ["O", 0.5458, 0.7922, 0.6227], ["Ca", 0.6267, 0.3214, 0.8672], ["O", 0.0214, 0.7218, 0.7407], ["Ca", 0.1121, 0.7005, 0.7939], ["O", 0.2934, 0.7434, 0.6875], ["Ca", 0.7567, 0.4855, 0.4531], ["Ca", 0.9712, 0.4754, 0.9646], ["O", 0.0675, 0.6593, 0.8512], ["O", 0.1202, 0.1234, 0.9747], ["Ca", 0.5155, 0.0773, 0.8432], ["O", 0.4587, 0.2623, 0.7122], ["O", 0.2588, 0.5449, 0.9457], ["Ca", 0.4872, 0.5247, 0.5294], ["Ca", 0.4405, 0.1046, 0.7511], ["O", 0.0913, 0.0308, 0.7137], ["O", 0.7558, 0.0396, 0.9498], ["Ca", 0.7518, 0.2583, 0.9558], ["O", 0.0029, 0.2736, 0.6825], ["O", 0.0261, 0.6621, 0.9659], ["Ca", 0.2095, 0.7648, 0.5063], ["O", 0.4103, 0.7865, 0.9611], ["Ca", 0.1207, 0.1261, 0.6634], ["Ca", 0.4018, 0.1598, 0.6592], ["O", 0.0923, 0.3836, 0.5733], ["Ca", 0.0419, 0.2831, 0.449], ["Ca", 0.1424, 0.9117, 0.6127], ["O", 0.8746, 0.8443, 0.983], ["O", 0.594, 0.43, 0.5805], ["O", 0.5436, 0.0166, 0.5516], ["O", 0.299, 0.7108, 0.8898], ["O", 0.3825, 0.3423, 0.9801], ["O", 0.4109, 0.4309, 0.4243], ["Ca", 0.8609, 0.1552, 0.6532], ["Ca", 0.9562, 0.3004, 0.5379], ["O", 0.1882, 0.8701, 0.5575], ["Ca", 0.299, 0.2543, 0.8463], ["O", 0.003, 0.0426, 0.627], ["Ca", 0.14, 0.3957, 0.6708], ["Ca", 0.5413, 0.0219, 0.4884], ["O", 0.5589, 0.2003, 0.9671], ["O", 0.2292, 0.474, 0.7197], ["Ca", 0.3821, 0.6876, 0.635], ["Ca", 0.6663, 0.7393, 0.5783], ["O", 0.956, 0.0947, 0.7876], ["Ca", 0.6623, 0.4916, 0.637], ["Ca", 0.0006, 0.5418, 0.4875], ["Ca", 0.7488, 0.2283, 0.4919], ["O", 0.2689, 0.0203, 0.6468], ["O", 0.4912, 0.2077, 0.6102], ["O", 0.6101, 0.5767, 0.4198], ["Ca", 0.4052, 0.7552, 0.7394], ["O", 0.5514, 0.9757, 0.8982], ["Ca", 0.3905, 0.4197, 0.6917], ["Ca", 0.9019, 0.9059, 0.9259], ["Ca", 0.2486, 0.9264, 0.6997], ["O", 0.3325, 0.0381, 0.9463], ["O", 0.9195, 0.9447, 0.4234], ["O", 0.7436, 0.319, 0.6536], ["O", 0.3073, 0.1856, 0.4423], ["Ca", 0.6266, 0.7166, 0.6745], ["O", 0.6005, 0.772, 0.7307], ["O", 0.6102, 0.0375, 0.761], ["O", 0.8359, 0.6698, 0.4517], ["Ca", 0.7468, 0.7725, 0.4963], ["Ca", 0.4043, 0.6645, 0.84], ["Ca", 0.2634, 0.9959, 0.4487], ["Ca", 0.4257, 0.6196, 0.9268], ["O", 0.2505, 0.9837, 0.867], ["Ca", 0.5606, 0.9929, 0.6202], ["Ca", 0.9998, 0.7948, 0.5501], ["O", 0.1533, 0.4038, 0.4835], ["Ca", 0.2854, 0.4783, 0.778], ["Ca", 0.6379, 0.2137, 0.6978], ["O", 0.2886, 0.4483, 0.8355], ["O", 0.595, 0.6445, 0.9739], ["O", 0.695, 0.3033, 0.4392], ["Ca", 0.2207, 0.4979, 0.5385], ["O", 0.7747, 0.265, 0.8991], ["O", 0.0138, 0.4759, 0.9071], ["O", 0.2928, 0.1472, 0.5405], ["Ca", 0.5049, 0.251, 0.4348], ["Ca", 0.5614, 0.0131, 0.9547], ["O", 0.2845, 0.57, 0.5978], ["Ca", 0.393, 0.2199, 0.9321], ["O", 0.1052, 0.1035, 0.4152], ["Ca", 0.9687, 0.2965, 0.8988], ["Ca", 0.6741, 0.25, 0.6015], ["Ca", 0.7539, 0.081, 0.8809], ["O", 0.3472, 0.612, 0.4979], ["Ca", 0.7254, 0.9816, 0.4289], ["Ca", 0.2021, 0.7339, 0.9525], ["O", 0.5211, 0.2157, 0.4925], ["Ca", 0.3756, 0.9002, 0.9038], ["O", 0.5565, 0.6338, 0.8839], ["O", 0.2339, 0.7446, 0.4418], ["O", 0.6307, 0.8225, 0.4497], ["O", 0.7674, 0.5765, 0.686], ["Ca", 0.1826, 0.5238, 0.8802], ["Ca", 0.2562, 0.5339, 0.4476], ["Ca", 0.7513, 0.4941, 0.5531], ["O", 0.9533, 0.1902, 0.4888], ["O", 0.364, 0.3754, 0.5479], ["O", 0.6703, 0.1837, 0.8343], ["O", 0.7459, 0.0239, 0.4874], ["Ca", 0.0927, 0.5777, 0.5991], ["O", 0.9022, 0.3997, 0.4152], ["O", 0.3704, 0.9107, 0.4904], ["Ca", 0.6221, 0.8234, 0.8701], ["O", 0.5579, 0.0553, 0.677], ["Ca", 0.971, 0.6573, 0.9017], ["Ca", 0.3071, 0.9416, 0.807], ["O", 0.0104, 0.7708, 0.6115], ["O", 0.4732, 0.8395, 0.8281], ["Ca", 0.6224, 0.8666, 0.7848]]}, "definitions": "The barrier for holes is the channel's valence edge less the insulator's, and that for electrons is the insulator's conduction edge less the channel's. By our own rule, the glass's valence edge passes over one filled level for every 20 anions, which in oxides usually puts it 0.2 to 0.7 eV under the highest, and with nitrogen can put it further. Its conduction edge passes over up to as many empty levels that are spread over fewer than ten atoms.", "run_times": ["r²SCAN and HSE06 on the channel's crystal in our DFT code (8 atoms): 322 s on 16 vCPUs (Intel Xeon).", "melt, quench and vibrations of the glass with PET-MAD, 6 runs (112 atoms): 1,870 to 2,284 s each on 4 vCPUs (AMD EPYC).", "r²SCAN relaxation of the glass in our DFT code, 6 runs (112 atoms): 133 to 741 s each on 16 vCPUs (AMD EPYC).", "levels of the glass in our DFT code, once with HSE06 and twice with dielectric-dependent PBE0, 6 runs (112 atoms): 326 to 710 s each on 16 vCPUs (AMD EPYC, Intel Xeon).", "melt and quench of the insulator on the channel with PET-MAD, 10 runs (254 atoms): 543 to 1,262 s each on 16 vCPUs (AMD EPYC, Intel Xeon).", "r²SCAN relaxation of the stack in our DFT code, 10 runs (254 atoms): 312 to 1,123 s each on 16 vCPUs (AMD EPYC, Intel Xeon)."]}